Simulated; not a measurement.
{"property": "hyperfine couplings of a paramagnetic defect, as ESR and ENDOR would see them", "host": "hafnon, HfSiO₄", "formula": "HfSiO4", "defect": "Sb on a site of Hf", "symbol": "Sb_Hf", "charge": 0, "spin_S": "1/2", "method": "Every coupling is calculated by DFT, and not measured, in the plane-wave PAW program VASP 6.6.1 (a patched build), with the tensors as in Szász, Hornos, Marsman and Gali (Phys. Rev. B 88, 075202). Each is under its method's name: the screened hybrid HSE06; DD-PBE0, an unscreened hybrid with a share of 1/ε∞ = 0.269 of exact exchange (with ε∞ from r²SCAN in our DFT code); the meta-GGA r²SCAN; or the GGA PBEsol. With less exact exchange a trapped carrier tends to spread further. The cell has 180 sites, on r²SCAN's lattice from our DFT code, with the Γ point alone, a cutoff of 400 eV and the PAW files Hf_sv, O, Sb_d_GW and Si_GW. The starting structure and the spin came from an earlier search over sites, shapes and spins, in r²SCAN and HSE06 in our DFT code. HSE06 relaxed it at that spin, aiming at forces under 0.05 eV/Å. Each method was then made self-consistent at that one structure and spin, from HSE06's orbitals. The contact term includes VASP's perturbative term for the core's polarisation at O, which VASP finds with a GGA's potential in every method. It leaves out the frozen core's polarisation at Hf, Sb and Si. No quadrupole coupling is given for Hf, as the field gradient there depends too much on the PAW file or on spin–orbit coupling. The calculation is scalar-relativistic, with no spin–orbit coupling, and so has no g shift and no orbital term. It has no vibrations either. Nuclear spins, moments and abundances are from EasySpin's table, after Stone (IAEA INDC(NDS)-0658 and 0650).", "lab_check": "For nuclei other than transition-metal guests' own, the method passed its check against 73 measured couplings of 45 centres: HSE06's median error in a coupling's size was 7%, with 65 within 30%. DD-PBE0's was 7%, r²SCAN's 10% and PBEsol's 19%. HSE06's median error in 16 measured quadrupole couplings' sizes was 8%, and 58 of 71 centres had the point group of their source's model. Signs weren't checked, and many of the measured values were read from abstracts or from others' tables. Another 8 measured centres have no finished calculation.", "known_error": "In tests in HSE06 on a few centres, the largest coupling of the atom with the most spin changed by up to 7% in a cell twice as large (5 centres, in SiC, AlN, Si₃N₄ and HfO₂), by up to 3% with a higher cutoff and finer grids (9 centres), and by under 1% when relaxed further (10). In the first two of those tests, weaker couplings changed by up to 11% and 6%. All of those were at the Γ point. For five more centres in smaller cells of InGaZnO₄, In₂O₃ and ZnO, three of them at a mean-value point, the higher cutoff and finer grids changed none by over 4%. In narrower gaps the spin reaches further, and the errors are larger: for Se⁺ in Si, in PBEsol, 512 sites on a mesh changed the nearest Si's coupling by about 20%, and a weaker one by over a factor of two. Each PAW file was tested on a few small radicals or free ions, against all-electron X2C in PySCF in the same functional, with the coupling's operator by our own code. Each isotope below has VASP's error in a for the worst test with s-like spin, and for the worst with pure p or d spin, whose a comes from polarisation alone, where there was such a test. Those errors are percentages of the all-electron HSE06 value, and a positive one lies on the side away from zero. With p or d spin, much of r²SCAN's and PBEsol's difference from HSE06 in a is this error in the core's treatment, so b and the atoms' spins compare the functionals more fairly. The field gradients weren't tested in that way. Quadrupole couplings of B, Zn, Ga, Ge and In may be somewhat off. Searching 47 defects again, with three times the random moves, found a state that was over 0.1 eV lower at 5 of their 154 stable charges (3%), all in oxides.", "definitions": "Couplings are for H = S·A·I, with the state's whole spin S, and include the sign of the isotope's magnetic moment. The isotropic part a is the contact term. The axial part b is half of the dipolar principal value of largest size, so an axial tensor has a + 2b along its axis and a − b across it. At g = 2, 28.0 MHz splits a line by 1 mT. Vzz is the electric field gradient's principal value of largest size, and η is |Vxx − Vyy|/|Vzz|. In the methods other than HSE06, b and Vzz are from the principal values whose axes lie nearest to HSE06's. An atom's spin is the net spin, in electrons, of all the space that is nearer to it than to any other atom, so a vacancy's is shared among its neighbours. The parts by angular momentum are those within its PAW sphere, which misses much of a diffuse orbital and can take in some of a neighbour's. Places are in Å from the defect's middle. They and the axes are in the Cartesian frame of the primitive cell below. A small v is a vacancy.", "notes": ["In the search this charge was never the lowest, at any Fermi level in the gap, so it would be seen only out of equilibrium, as after light or irradiation."], "structure_in_HSE06": {"in_words": "One Sb lies on an 8-fold site of Hf, with 8 O at 2.15 to 2.32 Å.", "atoms_as_element_x_y_z_spin": ["Sb 0.00 0.00 0.00 0.36", "O -2.11 0.00 0.38 0.09", "O 0.00 -2.11 -0.38 0.09", "O 2.12 0.00 0.38 0.09", "O 0.00 2.12 -0.38 0.09", "O 0.00 -1.24 1.95 0.05", "O 0.00 1.24 1.95 0.05", "O -1.24 0.00 -1.96 0.05", "O 1.24 0.00 -1.96 0.05"]}, "spin_on_all_atoms_by_element": {"HSE06": {"Hf": 0.0, "O": 0.61, "Sb": 0.36, "Si": 0.03}, "DD-PBE0": {"Hf": 0.0, "O": 0.61, "Sb": 0.36, "Si": 0.03}, "r²SCAN": {"Hf": 0.0, "O": 0.62, "Sb": 0.35, "Si": 0.03}, "PBEsol": {"Hf": 0.0, "O": 0.64, "Sb": 0.32, "Si": 0.03}}, "isotopes": {"¹²¹Sb": {"I": "5/2", "γ/2π_MHz/T": 10.255, "Q_barn": -0.543, "natural_abundance_percent": 57.21, "tests_on_radicals": {"with s-like spin": {"all_electron_a_in_HSE06_MHz": 2781, "VASP's_error_percent": {"HSE06": 3, "r²SCAN": -2, "PBEsol": 7}}, "with pure p spin": {"all_electron_a_in_HSE06_MHz": -213, "VASP's_error_percent": {"HSE06": 0, "r²SCAN": 128, "PBEsol": -37}}, "VASP's_error_in_b_in_HSE06_percent": 0}}, "¹⁷O": {"I": "5/2", "γ/2π_MHz/T": -5.774, "Q_barn": -0.0256, "natural_abundance_percent": 0.038, "tests_on_radicals": {"with s-like spin": {"all_electron_a_in_HSE06_MHz": -275, "VASP's_error_percent": {"HSE06": 3, "r²SCAN": 15, "PBEsol": 6}}, "with pure p spin": {"all_electron_a_in_HSE06_MHz": -58.8, "VASP's_error_percent": {"HSE06": 5, "r²SCAN": 69, "PBEsol": 19}}, "VASP's_error_in_b_in_HSE06_percent": 2}}, "²⁹Si": {"I": "1/2", "γ/2π_MHz/T": -8.465, "natural_abundance_percent": 4.6832, "tests_on_radicals": {"with s-like spin": {"all_electron_a_in_HSE06_MHz": -416, "VASP's_error_percent": {"HSE06": 1, "r²SCAN": -5, "PBEsol": 2}}, "with pure p spin": {"all_electron_a_in_HSE06_MHz": -145, "VASP's_error_percent": {"HSE06": 3, "r²SCAN": -15, "PBEsol": 8}}, "VASP's_error_in_b_in_HSE06_percent": -1}}, "¹⁷⁷Hf": {"I": "7/2", "γ/2π_MHz/T": 1.728, "Q_barn": 3.37, "natural_abundance_percent": 18.6, "tests_on_radicals": {"with pure d spin": "none", "with s-like spin": {"all_electron_a_in_HSE06_MHz": 511, "VASP's_error_percent": {"HSE06": 10, "r²SCAN": 10, "PBEsol": 12}}, "VASP's_error_in_b_in_HSE06_percent": -7}}}, "about_the_shells": "No symmetry was imposed on the runs. The approximate point group has those of the crystal's operations that keep the nearby atoms within 0.07 Å (0.2 Å in a flexible network, if its bonds match), and the main spins and their couplings within 15%, in HSE06 or on a mesh if one was run. Spins and tensors are averaged over it, since the supercell and its k-point often have less symmetry than the defect. Where they split like nuclei by more than that, the group found is too low. A shell is the nuclei of one element that lie about as far from the defect's middle and whose principal values match within about 5% of the largest, by symmetry or by chance. Its values are their mean, and its place, neighbours and axis are those of one of them. Only the defect's own atoms, those with the most spin and the most strongly coupled are given, and none that lies nearly as close to the defect's image in the next cell. The values are for one frozen structure, whose spin can be gathered on fewer atoms than ESR finds. A real centre that hops or tunnels between like distortions shows their average, and one on another of the host's sites may differ.", "approximate_point_group": "D2d", "shells": [{"nucleus": "¹²¹Sb", "count": 1, "role": "the defect's own and the one with the most spin in HSE06", "place_Å": "0.00 0.00 0.00", "neighbours": "8 O at 2.15 to 2.32 Å", "spin_on_each_atom": {"HSE06": 0.355, "DD-PBE0": 0.356, "r²SCAN": 0.348, "PBEsol": 0.319}, "spin_in_its_sphere_in_HSE06": {"s": 0.468, "p": -0.005, "d": -0.004}, "isotropic_a_MHz": {"HSE06": 21333, "DD-PBE0": 21534, "r²SCAN": 21682, "PBEsol": 18730}, "axial_b_MHz": {"HSE06": 6.17, "DD-PBE0": 6.36, "r²SCAN": 6.23, "PBEsol": 3.24}, "principal_values_in_HSE06_MHz": [21346, 21327, 21327], "quadrupole_coupling_eQVzz/h_MHz": {"HSE06": -53.4, "DD-PBE0": -54.4, "r²SCAN": -45.8, "PBEsol": -44.5}, "η_in_HSE06": 0.0}, {"nucleus": "¹⁷O", "count": 4, "place_Å": "2.12 0.00 0.38", "from_the_nearest_atom_with_the_most_spin_Å": 2.15, "neighbours": "1 Si at 1.63 Å, 1 Sb at 2.15 Å and 1 Hf at 2.23 Å", "spin_on_each_atom": {"HSE06": 0.086, "DD-PBE0": 0.086, "r²SCAN": 0.085, "PBEsol": 0.085}, "spin_in_its_sphere_in_HSE06": {"s": 0.01, "p": 0.069}, "isotropic_a_MHz": {"HSE06": -88.1, "DD-PBE0": -89.3, "r²SCAN": -89.5, "PBEsol": -75.1}, "core's_part_of_a_in_HSE06_MHz": 10.3, "axial_b_MHz": {"HSE06": -13.8, "DD-PBE0": -13.9, "r²SCAN": -13.7, "PBEsol": -13.1}, "principal_values_in_HSE06_MHz": [-116, -74.4, -74.1], "axis_of_b_in_HSE06": "1.00 0.00 -0.04", "quadrupole_coupling_eQVzz/h_MHz": {"HSE06": 4.1, "DD-PBE0": 4.09, "r²SCAN": 3.89, "PBEsol": 3.87}, "η_in_HSE06": 0.98}, {"nucleus": "¹⁷O", "count": 4, "place_Å": "0.00 1.24 1.95", "from_the_nearest_atom_with_the_most_spin_Å": 2.31, "neighbours": "1 Si at 1.62 Å, 1 Hf at 2.11 Å and 1 Sb at 2.31 Å", "spin_on_each_atom": {"HSE06": 0.054, "DD-PBE0": 0.054, "r²SCAN": 0.054, "PBEsol": 0.056}, "spin_in_its_sphere_in_HSE06": {"s": 0.003, "p": 0.043}, "isotropic_a_MHz": {"HSE06": -21.8, "DD-PBE0": -22.3, "r²SCAN": -24.1, "PBEsol": -16.2}, "core's_part_of_a_in_HSE06_MHz": 7.03, "axial_b_MHz": {"HSE06": -9.02, "DD-PBE0": -9.07, "r²SCAN": -8.98, "PBEsol": -8.69}, "principal_values_in_HSE06_MHz": [-39.8, -12.8, -12.8], "axis_of_b_in_HSE06": "0.00 0.49 0.87", "quadrupole_coupling_eQVzz/h_MHz": {"HSE06": 3.29, "DD-PBE0": 3.28, "r²SCAN": 3.05, "PBEsol": 3.05}, "η_in_HSE06": 0.65}, {"nucleus": "²⁹Si", "count": 4, "place_Å": "3.31 0.00 1.50", "from_the_nearest_atom_with_the_most_spin_Å": 3.63, "neighbours": "4 O at 1.62 to 1.63 Å", "spin_on_each_atom": {"HSE06": 0.005, "DD-PBE0": 0.005, "r²SCAN": 0.005, "PBEsol": 0.005}, "spin_in_its_sphere_in_HSE06": {"s": 0.002, "p": 0.003, "d": 0.002}, "isotropic_a_MHz": {"HSE06": -13.6, "DD-PBE0": -13.5, "r²SCAN": -14.2, "PBEsol": -14.5}, "axial_b_MHz": {"HSE06": -1.63, "DD-PBE0": -1.65, "r²SCAN": -1.61, "PBEsol": -1.57}, "principal_values_in_HSE06_MHz": [-16.8, -11.9, -11.9], "axis_of_b_in_HSE06": "0.59 0.00 0.81"}, {"nucleus": "¹⁷O", "count": 4, "place_Å": "4.52 0.00 0.42", "from_the_nearest_atom_with_the_most_spin_Å": 4.54, "neighbours": "1 Si at 1.62 Å and 2 Hf at 2.11 to 2.27 Å", "spin_on_each_atom": {"HSE06": 0.01, "DD-PBE0": 0.01, "r²SCAN": 0.011, "PBEsol": 0.013}, "spin_in_its_sphere_in_HSE06": {"s": 0.001, "p": 0.008}, "isotropic_a_MHz": {"HSE06": -7.05, "DD-PBE0": -7.04, "r²SCAN": -7.91, "PBEsol": -7.21}, "core's_part_of_a_in_HSE06_MHz": 1.35, "axial_b_MHz": {"HSE06": -1.84, "DD-PBE0": -1.81, "r²SCAN": -2.0, "PBEsol": -2.15}, "principal_values_in_HSE06_MHz": [-10.7, -5.24, -5.18], "axis_of_b_in_HSE06": "0.97 0.00 0.24", "quadrupole_coupling_eQVzz/h_MHz": {"HSE06": -2.89, "DD-PBE0": -2.9, "r²SCAN": -2.7, "PBEsol": -2.6}, "η_in_HSE06": 0.93}, {"nucleus": "²⁹Si", "count": 2, "place_Å": "0.00 0.00 -3.01", "from_the_nearest_atom_with_the_most_spin_Å": 3.01, "neighbours": "4 O at 1.62 Å", "spin_on_each_atom": {"HSE06": 0.004, "DD-PBE0": 0.004, "r²SCAN": 0.004, "PBEsol": 0.006}, "spin_in_its_sphere_in_HSE06": {"d": 0.004}, "isotropic_a_MHz": {"HSE06": 4.09, "DD-PBE0": 4.2, "r²SCAN": 3.88, "PBEsol": 2.48}, "axial_b_MHz": {"HSE06": -0.64, "DD-PBE0": -0.64, "r²SCAN": -0.64, "PBEsol": -0.61}, "principal_values_in_HSE06_MHz": [4.86, 4.61, 2.81], "axis_of_b_in_HSE06": "0.00 0.00 1.00"}, {"nucleus": "¹⁷⁷Hf", "count": 4, "place_Å": "6.59 0.00 0.00", "from_the_nearest_atom_with_the_most_spin_Å": 6.59, "neighbours": "8 O at 2.11 to 2.26 Å", "spin_on_each_atom": {"HSE06": 0.001, "DD-PBE0": 0.001, "r²SCAN": 0.001, "PBEsol": 0.002}, "spin_in_its_sphere_in_HSE06": {"d": 0.001}, "isotropic_a_MHz": {"HSE06": 3.1, "DD-PBE0": 3.02, "r²SCAN": 3.56, "PBEsol": 4.39}, "axial_b_MHz": {"HSE06": 0.22, "DD-PBE0": 0.22, "r²SCAN": 0.24, "PBEsol": 0.3}, "principal_values_in_HSE06_MHz": [3.54, 2.89, 2.86], "axis_of_b_in_HSE06": "0.97 0.00 -0.22"}, {"nucleus": "¹⁷⁷Hf", "count": 4, "place_Å": "3.30 0.00 -1.50", "from_the_nearest_atom_with_the_most_spin_Å": 3.63, "neighbours": "8 O at 2.11 to 2.27 Å", "spin_on_each_atom": {"HSE06": -0.001, "DD-PBE0": -0.001, "r²SCAN": -0.001, "PBEsol": -0.001}, "spin_in_its_sphere_in_HSE06": {"d": -0.002}, "isotropic_a_MHz": {"HSE06": -2.93, "DD-PBE0": -2.98, "r²SCAN": -3.07, "PBEsol": -2.28}, "axial_b_MHz": {"HSE06": -0.11, "DD-PBE0": -0.11, "r²SCAN": -0.1, "PBEsol": -0.08}, "principal_values_in_HSE06_MHz": [-3.14, -2.85, -2.79], "axis_of_b_in_HSE06": "0.24 0.00 0.97"}], "agreement_between_methods": {"about": "Each is against HSE06. The overlap is 1 − Σ|s − s′|/Σ(|s| + |s′|) over all atoms, and is 1 where their spins are the same. The counts and the mean are over the shells above that have a principal value of 5 MHz or more in HSE06, and the mean is of the changes' sizes, in the principal value whose axis lies nearest to that of HSE06's largest. DD-PBE0 has nearly HSE06's share of exact exchange in this host, so their agreement is little test.", "DD-PBE0": {"overlap_of_the_atoms'_spins": 1.0, "shells_with_the_same_sign_of_a": "5 of 5", "same_strongest_shell": true, "mean_change_in_the_largest_principal_value_percent": 1}, "r²SCAN": {"overlap_of_the_atoms'_spins": 0.99, "shells_with_the_same_sign_of_a": "5 of 5", "same_strongest_shell": true, "mean_change_in_the_largest_principal_value_percent": 4}, "PBEsol": {"overlap_of_the_atoms'_spins": 0.96, "shells_with_the_same_sign_of_a": "5 of 5", "same_strongest_shell": true, "mean_change_in_the_largest_principal_value_percent": 11}}, "host_crystal": {"space_group": "I4_1/amd", "primitive_cell_Å": ["3.2906 3.2906 2.9854", "-3.2906 -3.2906 2.9854", "3.2906 -3.2906 -2.9854"], "supercell_matrix": [[3, 1, 1], [-1, 0, 2], [-2, -3, -2]], "nearest_image_Å": 13.7}, "run_times": ["a rough start in PBEsol or PBEsol+U, an HSE06 relaxation, and the couplings in HSE06 and then in the three other methods, in VASP (180 atoms): 20,100 s on 16 vCPUs (AMD EPYC)."]}